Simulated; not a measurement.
{"formula": "NaFeNbS3", "space_group": "P2_1/m", "property": "Bader charges", "method": {"name": "r²SCAN, with Bader's analysis of the density", "program": "our DFT code", "known_error": "In our tests on over 100 crystals, our DFT code's and VASP's mean charges of an element differed by 0.01 e in the median, and by about 0.3 e at most, in perchlorates, where our DFT code's match a calculation with all the electrons."}, "notes": ["Sites are numbered by element in the order of the structure's list, and are given only where an element's atoms differ by 0.05 e or more.", "A Bader charge is not an oxidation state: in a salt it's usually smaller, and in an alloy it also counts how the atoms share the space.", "Our own script averages the atoms' charges, and gives any maximum of the density on a bond between two like atoms of a non-metal or metalloid to those atoms.", "The remaining notes are on the crystal's structure and ground state.", "r²SCAN's large moments can open a gap in a chalcogenide or pnictide of Fe, Co or Ni that is really a metal, as FeSe is, though a real gap may also be over twice as wide.", "r²SCAN can choose the wrong magnetic order, or give one to a crystal that really has none.", "r²SCAN puts the magnetic metals Cr, Fe and Co too low in energy beside many of their compounds, so this crystal's energy above the hull may be too high."], "caution": "The crystal's structure or ground state is in some doubt; see the notes after the results.", "structure": {"cell": {"a": 7.493, "b": 3.498, "c": 9.1, "beta": 110.64}, "sites": [["Na", "2e", 0.2409, 0.25, 0.2215], ["Fe", "2e", 0.4164, 0.25, 0.8962], ["Nb", "2e", 0.7986, 0.25, 0.3228], ["S", "2e", 0.4217, 0.25, 0.6496], ["S", "2e", 0.7532, 0.25, 0.0387], ["S", "2e", 0.9396, 0.25, 0.6295]], "relaxed_in": "r²SCAN", "starting_structure": "a calculated one from the Open Quantum Materials Database"}, "values": {"mean_charges_e": {"Na": 0.88, "Fe": 0.61, "Nb": 1.75, "S": -1.08}, "charges_of_unlike_sites_e": {"S1": -1.03, "S2": -1.09, "S3": -1.12}, "mean_basin_volumes_Å3": {"Na": 9.4, "Fe": 11.5, "Nb": 12.6, "S": 26.0}}, "ground_state": {"method": "r²SCAN", "program": "our DFT code", "energy_above_hull_meV_per_atom": 29, "magnetic_order": "antiferromagnetic", "kind_of_order_is_decided_in_this_method": false}, "notes_on_the_results": {"notes": ["The remaining notes are on the crystal's structure and ground state.", "The magnetic order is undecided, since the lowest states are too close to rank with confidence.", "The gap depends on the order: in r²SCAN and on the same k-points, another state, with a net moment of 2.0 μB per formula unit, has no gap."]}, "run_times": {"this_property": ["Our DFT code, r²SCAN single point with Bader charges (24 atoms, 210 k-points, spin-polarised): 33 s on 16 vCPUs (AMD EPYC)."]}}